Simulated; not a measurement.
{"formula": "LiBiGe2O6", "space_group": "C2/c", "property": "refractive index and optical absorption", "method": {"name": "r²SCAN with spin–orbit coupling, by independent particles, with the shift that would give HSE06's gap without the coupling, and without excitons, local fields or phonons", "program": "dft", "known_error": "In our tests it missed 15 measured gaps of compounds of Tl, Pb or Bi by 0.4 eV on average, mostly too low, and eight refractive indices were 4% too high."}, "notes": ["Each transition is smeared by 0.1 eV, which limits how well an onset is placed.", "The remaining notes are on the crystal's structure and ground state.", "With spin–orbit coupling a gap in r²SCAN is usually too narrow, so it needn't be nearer the real one than the gap without."], "values": {"refractive_index_at_long_wavelengths": 1.94, "electronic_permittivity": 3.76, "refractive_index_at_589_nm": 2.0, "refractive_index_at_589_nm_by_polarisation": {"at 10° from a": 1.97, "along b": 2.0, "nearly perpendicular to the ab plane": 2.02}, "birefringence_at_long_wavelengths": 0.054, "birefringence_at_589_nm": 0.055, "abbe_number": 21, "onset_of_direct_absorption_at_1_per_μm_eV": 3.91, "onset_above_band_gap_eV": 0.15, "onset_of_direct_absorption_at_10_per_μm_eV": 4.28, "direct_absorption_at_589_nm_per_μm": 0, "efficiency_of_an_ideal_solar_cell_0.5_μm_thick_by_direct_absorption_percent": 0.1}, "structure": {"cell": {"a": 10.331, "b": 9.929, "c": 5.688, "beta": 109.84}, "sites": [["Li", "4e", 0, 0.23, 0.25], ["Bi", "4e", 0, 0.8786, 0.25], ["Ge", "8f", 0.1929, 0.4173, 0.7109], ["O", "8f", 0.1115, 0.2666, 0.5957], ["O", "8f", 0.1271, 0.0928, 0.1771], ["O", "8f", 0.1418, 0.4611, 0.9694]], "relaxed_in": "r²SCAN", "starting_structure": "a calculated one from the Alexandria database"}, "ground_state": {"method": "r²SCAN", "program": "dft", "energy_above_hull_meV_per_atom": 63, "magnetic_order": "none"}, "notes_on_the_results": {"notes": ["Every transition is moved up by 0.78 eV, which without the coupling would make the least direct gap 4.26 eV, as in HSE06. The coupling narrows r²SCAN's least direct gap by 0.35 eV, to 3.13 eV, which the shift makes 3.91 eV. It narrows r²SCAN's band gap by 0.34 eV, and the same change turns the 4.10 eV in HSE06 into 3.75 eV.", "Some polarisation reaches 1 per μm at 3.91 eV, and at 4.02 eV all of them do, a spread of 0.11 eV. The first polarisation lies nearly perpendicular to the bc plane and the last at 5° from c, 88° apart.", "Up to 11 eV, the mean ε₂, smoothed by 0.1 eV, has peaks of 3.4 at 4.6 eV, 4.5 at 5.9 eV and 3.5 at 7.0 eV.", "Without the coupling, by the same functional and shift, absorption would reach 1 per μm at 4.26 eV, which is 0.16 eV above its band gap of 4.10 eV; the spread between polarisations would be 0.47 eV; the index at 589 nm would be 1.96; the Abbe number would be 26.3; a film's efficiency would be 0.0%.", "The remaining notes are on the crystal's structure and ground state.", "Without spin–orbit coupling, a wide gap in r²SCAN of an oxide of Bi is typically within about 10% of the measured edge of absorption."]}, "run_times": {"this_property": ["r²SCAN single point (20 atoms, 36 k-points): 13 s on 4 vCPUs (Intel Xeon).", "HSE06 single point with band energies (20 atoms, 24 k-points, bands at 5 k-points): 22 s on 16 vCPUs (Intel Xeon).", "r²SCAN+SOC single point with band energies (20 atoms, 36 k-points, with a search for the band edges over many further k-points): 18 s on 16 vCPUs (Intel Xeon).", "r²SCAN+SOC single point with independent-particle optics (20 atoms, 45 k-points, 1,215-point k-mesh for the optics, 284 bands): 16 min on 16 vCPUs (Intel Xeon).", "r²SCAN single point with independent-particle optics (20 atoms, 45 k-points, 1,215-point k-mesh for the optics, 142 bands): 1.9 min on 16 vCPUs (Intel Xeon).", "r²SCAN single point with independent-particle optics (20 atoms, 60 k-points, 30-point k-mesh for the optics, 142 bands, k·p interpolation between the k-points): 81 s on 4 vCPUs (Intel Xeon).", "Together these used 5.2 vCPU-hours."]}}